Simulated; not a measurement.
{"formula": "NaPbYBr6", "space_group": "P-31c", "property": "orbital make-up of the electronic states", "method": {"name": "r²SCAN+rVV10, with Löwdin's projections of the states", "program": "our DFT code", "known_error": "In our tests on 61 crystals, our DFT code and VASP agreed within 0.05 eV on a centre and 1 point on a share nine times in ten, but another choice of orbitals often changes a share by 10 to 60% of itself, and typically moves a centre by 0.1 eV, or by 0.3 for an early metal's d and 0.7 for a metal's p."}, "notes": ["Our DFT code projects the states on free atoms' orbitals, made orthogonal by Löwdin's method, and our own script averages over energy, so counts and shares are approximate.", "A shell's centre is the mean energy of the middle 80% of its filled states, over all its element's atoms, and its marks are the means around their 10% and 90% points. Its count includes its share of the bonds, so a formally empty shell has one too.", "Energies are from the valence-band top, and states are counted down to −17 eV. A shell may have gaps between its marks, so its centre is a mean and needn't be a level. Weight in a distant band can pull a mark far out, and the centre too.", "The shares of the highest filled and the lowest empty state are means over any states that are degenerate with them. Those within 0.3 eV can differ, since a flatter band nearby can outweigh that state.", "The rest of the states lies in shells that aren't named, such as most elements' outer s, or in no orbital, as between the atoms. Most metals' empty p shells aren't projected on, so their neighbours' counts and shares take in part of that weight.", "The d shell of Y is wide enough to take in part of the neighbours' states, so its weight in the filled states can be too high.", "These states are calculated without spin–orbit coupling, which would split Br 4p and Pb 6p.", "The remaining notes are on the crystal's structure and ground state.", "The gap of a halide in r²SCAN+rVV10 is typically 25 to 35% too narrow, by our tests.", "With spin–orbit coupling a gap in r²SCAN+rVV10 is usually too narrow, so it needn't be nearer the real one than the gap without."], "structure": {"cell": {"a": 7.248, "c": 12.929}, "sites": [["Na", "2c", "1/3", "2/3", 0.25], ["Pb", "2b", 0, 0, 0], ["Y", "2d", "2/3", "1/3", 0.25], ["Br", "12i", 0.0113, 0.357, 0.6261]], "relaxed_in": "r²SCAN+rVV10", "starting_structure": "a calculated one from the Alexandria database"}, "values": {"filled_shells": {"Pb 6s": {"electrons_per_atom": 2.0, "centre_eV": -6.42, "lower_mark_eV": -7.5, "upper_mark_eV": -0.7}, "Pb 6p": {"electrons_per_atom": 1.3, "centre_eV": null, "lower_mark_eV": null, "upper_mark_eV": -1.6}, "Y 4d": {"electrons_per_atom": 1.7, "centre_eV": null, "lower_mark_eV": null, "upper_mark_eV": -1.2}, "Br 4p": {"electrons_per_atom": 5.5, "centre_eV": -1.54, "lower_mark_eV": -2.8, "upper_mark_eV": -0.6}}, "shares_within_0.3_eV_of_the_valence_band_top_percent": {"Br 4p": 82, "Pb 6s": 15, "Y 4d": 1, "the rest": 1}, "shares_within_0.3_eV_of_the_conduction_band_bottom_percent": {"Y 4d": 44, "Pb 6p": 42, "Br 4p": 6, "the rest": 8}, "shares_of_the_highest_filled_state_percent": {"Br 4p": 82, "Pb 6s": 17, "the rest": 1}, "shares_of_the_lowest_empty_state_percent": {"Y 4d": 48, "Pb 6p": 43, "Br 4p": 3, "the rest": 6}}, "ground_state": {"method": "r²SCAN+rVV10", "program": "our DFT code", "energy_above_hull_meV_per_atom": 21, "magnetic_order": "none"}, "notes_on_the_results": {"notes": ["Part of Pb 6p lies far down, among the s bands, which pull its lower mark down to −13.7 eV, and can pull its centre too, which comes out at −3.83 eV, so neither is given as a value.", "Part of Y 4d lies far down, among the s bands, which pull its lower mark down to −13.1 eV, and can pull its centre too, which comes out at −3.10 eV, so neither is given as a value."]}, "run_times": {"this_property": ["Our DFT code, r²SCAN+rVV10 single point with density of states (18 atoms, 48 k-points, 405-point k-mesh for the density of states): 36 s on 16 vCPUs (Intel Xeon)."]}}